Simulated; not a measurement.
{"formula": "RbNaCa2Cl6", "space_group": "R3", "property": "orbital make-up of the electronic states", "method": {"name": "r²SCAN+rVV10, with Löwdin's projections of the states", "program": "our DFT code", "known_error": "In our tests on 61 crystals, our DFT code and VASP agreed within 0.05 eV on a centre and 1 point on a share nine times in ten, but another choice of orbitals often changes a share by 10 to 60% of itself, and typically moves a centre by 0.1 eV, or by 0.3 for an early metal's d and 0.7 for a metal's p."}, "notes": ["Our DFT code projects the states on free atoms' orbitals, made orthogonal by Löwdin's method, and our own script averages over energy, so counts and shares are approximate.", "A shell's centre is the mean energy of the middle 80% of its filled states, over all its element's atoms, and its marks are the means around their 10% and 90% points. Its count includes its share of the bonds, so a formally empty shell has one too.", "Energies are from the valence-band top, and states are counted down to −17 eV. A shell may have gaps between its marks, so its centre is a mean and needn't be a level. Weight in a distant band can pull a mark far out, and the centre too.", "The shares of the highest filled and the lowest empty state are means over any states that are degenerate with them. Those within 0.3 eV can differ, since a flatter band nearby can outweigh that state.", "The empty d shell of Ca is projected on for the shares, and not for the counts.", "The d shell of Ca is wide enough to take in part of the neighbours' states, so its weight in the filled states can be too high.", "These states are calculated without spin–orbit coupling, which would split Rb 4p.", "The remaining notes are on the crystal's structure and ground state.", "The gap of a halide in r²SCAN+rVV10 is typically 25 to 35% too narrow, by our tests."], "caution": "Some of these results are doubtful; see the notes after them.", "values": {"filled_shells": {"Rb 4p": {"electrons_per_atom": 6.0, "centre_eV": -8.2, "lower_mark_eV": -8.3, "upper_mark_eV": -8.2}, "Cl 3p": {"electrons_per_atom": 5.8, "centre_eV": -0.92, "lower_mark_eV": -1.8, "upper_mark_eV": -0.2}}, "shares_within_0.3_eV_of_the_valence_band_top_percent": {"Cl 3p": 98, "Ca 3d": 1, "the rest": 1}, "shares_within_0.3_eV_of_the_conduction_band_bottom_percent": {"Ca 3d": 5, "Cl 3p": 2, "the rest": 94}, "shares_of_the_highest_filled_state_percent": {"Cl 3p": 99, "the rest": 1}, "shares_of_the_lowest_empty_state_percent": {"Ca 3d": 2, "the rest": 98}}, "structure": {"cell": {"a": 7.259, "c": 18.554}, "sites": [["Rb", "3a", 0, 0, 0], ["Na", "3a", 0, 0, 0.4675], ["Ca", "3a", 0, 0, 0.2625], ["Ca", "3a", 0, 0, 0.7713], ["Cl", "9b", 0.0067, 0.3738, 0.5216], ["Cl", "9b", 0.0144, 0.5785, 0.0249]], "relaxed_in": "r²SCAN+rVV10", "starting_structure": "a calculated one from the Alexandria database"}, "ground_state": {"method": "r²SCAN+rVV10", "program": "our DFT code", "energy_above_hull_meV_per_atom": 33, "magnetic_order": "none"}, "notes_on_the_results": {"notes": ["The highest energy at which Rb 4p holds most of the states is −8.15 eV, and the next band begins 5.70 eV above that.", "The rest of the states lies in shells that aren't named, such as most elements' outer s, or in no orbital, as between the atoms. At the conduction-band bottom it is so large that the named shells are a poor description. Most metals' empty p shells aren't projected on, so their neighbours' counts and shares take in part of that weight."]}, "run_times": {"this_property": ["Our DFT code, r²SCAN+rVV10 single point with density of states, 2 runs (10 atoms, 5×5×5 k-mesh, 10×10×10 k-mesh for the density of states): 35 to 46 s each on 16 vCPUs (Intel Xeon).", "Of these, the runs added for the analysis of the shells (methods run: r²SCAN+rVV10) used 9.3 vCPU-minutes.", "Of these, the runs added for the analysis of the band edges (methods run: r²SCAN+rVV10) used 12 vCPU-minutes.", "A calculation may also rest on runs that weren't added for it."]}}